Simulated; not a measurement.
{"formula": "Ca3Pu2TiN6", "space_group": "Cm", "property": "band gap", "method": {"name": "HSE06, without phonons or spin–orbit coupling", "program": "dft", "known_error": "We have no test on such magnets, and in our tests on four magnetic dioxides of actinides HSE06 missed the measured gap by 0.3 eV on average."}, "notes": ["Spin–orbit coupling, which is left out, splits the 5f bands of plutonium, and may change this gap markedly.", "HSE06 with spin–orbit coupling isn't set up here for magnets.", "Coordinates of k are in the reciprocal axes of the conventional cell.", "The remaining notes are on the crystal's structure and ground state.", "A partly filled 5f shell has several states in r²SCAN, and a calculation can end in one that is up to 0.1 eV per atom above the lowest, with another gap and another ranking of the magnetic orders. An order of the 5f electrons can distort a crystal far more here than it really does: in our tests it strained a cubic one by 3.5%.", "r²SCAN puts the filled 5f levels of plutonium too high and the empty ones too low, so the real gap may be much wider than r²SCAN's. Spin–orbit coupling, which is left out, splits the 5f bands of plutonium, and may change the band gap markedly.", "r²SCAN can choose the wrong magnetic order, or give one to a crystal that really has none."], "caution": "The crystal's structure or ground state is in some doubt; see the notes after the results.", "structure": {"cell": {"a": 5.883, "b": 10.169, "c": 5.934, "beta": 109.21}, "sites": [["Ca", "2a", 0, 0, 0], ["Ca", "4b", 0.0054, 0.339, 0.9978], ["Pu", "4b", 0.0007, 0.1676, 0.5019], ["Ti", "2a", 0.4747, 0, 0.4889], ["N", "2a", 0.2713, 0, 0.7082], ["N", "2a", 0.7629, 0, 0.2818], ["N", "4b", 0.2412, 0.3337, 0.7219], ["N", "4b", 0.2817, 0.1504, 0.2891]], "relaxed_in": "r²SCAN", "starting_structure": "a calculated one from the Alexandria database"}, "values": {"band_gap_eV": 1.48, "gap_type": "direct", "valence_top_at": "zone-boundary point k = (0, 1, 0)", "conduction_bottom_at": "zone-boundary point k = (0, 1, 0)", "least_direct_gap_eV": 1.48, "band_gap_with_spin_orbit_eV": null}, "ground_state": {"method": "r²SCAN", "program": "dft", "energy_above_hull_meV_per_atom": null, "band_gap_eV": 0.32, "magnetic_order": "ferromagnetic"}, "notes_on_the_results": {"notes": ["Both edges belong to the majority spin.", "The valence bands are as high at a point near k = (0.53, 0, −0.36), to within 0.01 eV.", "The remaining notes are on the crystal's structure and ground state.", "The crystal's relaxation began in space group C2/m with 12 atoms in the primitive cell, and didn't keep that symmetry.", "The ground state's moments on plutonium are the spins alone, without the orbital moments that spin–orbit coupling brings. The real moments on plutonium, and their order, may be quite different, or they may vanish.", "The f electrons can settle in several states here, and a plain start needn't reach the lowest. So after a first relaxation and search of the magnetic orders, the DFT code searched for it, on coarse settings and with no symmetry imposed. The r²SCAN structure and order were then found again, starting from that search's orbitals. A lower state may still exist, as in a larger cell. The crystal isn't compared with competing phases, since their orbitals weren't searched in that way. The ground state wasn't run with spin–orbit coupling, since such a run can't be started from chosen orbitals here."]}, "run_times": {"this_property": ["HSE06 single point with band energies, 4 runs (12 atoms, 36 k-points, bands at 7 k-points, spin-polarised): 3.5 to 11 min each on 16 vCPUs (Intel Xeon), summing to 29 min.", "PBEsol+U single point (12 atoms, 20 k-points, spin-polarised): 34 s on 4 vCPUs (Intel Xeon).", "PBEsol+U single point (12 atoms, 20 k-points, spin-polarised): 9 s on 16 vCPUs (Intel Xeon).", "PBEsol+U search for the lowest filling of the orbitals (12 atoms, 20 k-points, spin-polarised, light settings): 1.7 min on 4 vCPUs (Intel Xeon).", "Together these used 8.0 vCPU-hours."]}}